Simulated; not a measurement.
{"formula": "CsGaBr3", "space_group": "P2_1/c", "property": "spin–orbit splittings at the band edges", "method": {"name": "r²SCAN with spin–orbit coupling", "program": "dft", "known_error": "In our tests on 11 semiconductors with no atom heavier than tellurium, r²SCAN's split-off energies were typically 5% under the measured ones (in Carrier and Wei, arXiv:cond-mat/0403409), while its gaps are usually too narrow, and its spin splittings have had only one test against measurement (Sakano et al., arXiv:1205.3005)."}, "notes": ["The bands, and so the gap, were made self-consistent with spin–orbit coupling, with no atom moved.", "The crystal has an inversion, which with time reversal keeps every level twofold, so no band's spins are split.", "Coordinates of k are in the reciprocal axes of the conventional cell.", "The remaining notes are on the crystal's structure and ground state.", "The gap of a halide in r²SCAN+rVV10 is typically 25 to 35% too narrow, by our tests."], "values": {"r²SCAN_gap_without_the_coupling_eV": 3.7, "r²SCAN_gap_with_the_coupling_eV": 3.67, "valence_top_at": "zone-boundary point k = (0.5, 0.5, −0.5)", "conduction_bottom_at": "zone-boundary point k = (0, 0.5, 0.5)", "valence_spin_splitting_meV": 0, "valence_spin_splitting_coefficient_α_eV_Å": 0, "conduction_spin_splitting_meV": 0, "conduction_spin_splitting_coefficient_α_eV_Å": 0}, "structure": {"cell": {"a": 7.57, "b": 8.311, "c": 13.777, "beta": 121.57}, "sites": [["Cs", "4e", 0.2141, 0.0943, 0.2556], ["Ga", "4e", 0.0917, 0.6159, 0.0526], ["Br", "4e", 0.1439, 0.177, 0.9653], ["Br", "4e", 0.3034, 0.726, 0.9883], ["Br", "4e", 0.3085, 0.5631, 0.2524]], "relaxed_in": "r²SCAN+rVV10", "starting_structure": "a guess, made by putting other elements into another crystal's structure, and relaxing or resizing it with learned potentials"}, "ground_state": {"method": "r²SCAN+rVV10", "program": "dft", "energy_above_hull_meV_per_atom": 0, "magnetic_order": "none"}, "notes_on_the_results": {"notes": ["Without the coupling, neither edge is a threefold level that lies clear of the other bands, so no split-off energy is given."]}, "run_times": {"this_property": ["r²SCAN single point (20 atoms, 18 k-points): 23 s on 4 vCPUs (Intel Xeon).", "r²SCAN single point (20 atoms, 60 k-points): 9 s on 16 vCPUs (AMD EPYC).", "r²SCAN single point with band energies, 4 runs (20 atoms, 18 k-points): from 12 s (bands at 34 k-points) to 18 s (bands at 57 k-points) on 16 vCPUs (AMD EPYC), summing to 60 s.", "r²SCAN+SOC single point with band energies (20 atoms, 18 k-points, with a search for the band edges over many further k-points): 22 s on 16 vCPUs (AMD EPYC).", "Together these used 26 vCPU-minutes."]}}